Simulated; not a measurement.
{"formula": "Rb2ZnAsH", "space_group": "P2_1/m", "property": "band gap", "method": {"name": "HSE06, without phonons or spin–orbit coupling, but for the values that name the coupling", "program": "dft", "known_error": "In our tests on 150 semiconductors to which it gave 1 to 4 eV, HSE06 missed the measured gap by 0.3 eV on average, and was up to about 1 eV too narrow in ionic ones."}, "notes": ["HSE06's band edges were sought on its k-mesh, at points where the ground state's bands lie at or near their edges, and where its own levels pointed to a narrower gap. So a place that symmetry doesn't fix is usually taken from those bands, and is only rough.", "Coordinates of k are in the reciprocal axes of the conventional cell."], "values": {"band_gap_eV": 2.32, "gap_type": "indirect", "valence_top_at": "near k = (0.5, 0.42, 0)", "conduction_bottom_at": "near k = (0.33, 0, −0.25)", "least_direct_gap_eV": 2.4, "least_direct_gap_at": "near k = (0.33, 0, −0.25)", "band_gap_with_spin_orbit_eV": 2.32}, "structure": {"cell": {"a": 7.134, "b": 4.183, "c": 9.868, "beta": 109.6}, "sites": [["Rb", "2e", 0.1886, 0.25, 0.4048], ["Rb", "2e", 0.2192, 0.25, 0.9533], ["Zn", "2e", 0.5386, 0.25, 0.7551], ["As", "2e", 0.6399, 0.25, 0.2854], ["H", "2e", 0.7905, 0.25, 0.8228]], "relaxed_in": "r²SCAN+rVV10", "starting_structure": "a calculated one from the Alexandria database"}, "ground_state": {"method": "r²SCAN+rVV10", "program": "dft", "energy_above_hull_meV_per_atom": 27, "band_gap_eV": 1.91, "magnetic_order": "none"}, "notes_on_the_results": {"notes": ["Spin–orbit coupling doesn't change the gap in r²SCAN on this structure, and so is taken not to change HSE06's."]}, "run_times": {"this_property": ["HSE06 single point with band energies (10 atoms, 36 k-points, bands at 9 k-points): 25 s on 16 vCPUs (Intel Xeon).", "r²SCAN single point, 2 runs (10 atoms): 8 s (36 k-points) and 24 s (144 k-points) on 4 vCPUs (Intel Xeon).", "r²SCAN single point with band energies (10 atoms, 36 k-points, bands at 98 k-points): 10 s on 16 vCPUs (Intel Xeon).", "r²SCAN single point with band energies, 2 runs (10 atoms, 36 k-points): 13 s (bands at 49 k-points) and 13 s (bands at 26 k-points) on 4 vCPUs (Intel Xeon).", "r²SCAN+SOC single point with band energies (10 atoms, 36 k-points, with a search for the band edges over many further k-points): 19 s on 16 vCPUs (Intel Xeon).", "Together these used 18 vCPU-minutes.", "Of these, the runs added for a study of the band edges with spin–orbit coupling (methods run: r²SCAN, r²SCAN+SOC) used 12 vCPU-minutes.", "A calculation may also rest on runs that weren't added for it."]}}